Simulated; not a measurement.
{"formula": "Ca2PdO4", "space_group": "Pbam", "property": "point defect", "of": {"defect": "Nd on Ca's site"}, "method": {"name": "DD-RSH-CAM supercell at one k-point, with the atoms held where r²SCAN left them after a search in PBEsol, and corrected for its size, with the 4f electrons of Nd held in the core, as many as Nd³⁺ has", "program": "VASP 6.6.1, with our DFT code for the band gap and the permittivities, and pydefect 0.10.1 for the correction", "known_error": "This sort of defect wasn't checked systematically, but donors' levels deeper than 0.1 eV were 0.4 eV from measured ones on average, and anion vacancies' 0.2 eV; any level at which the 4f shell of Nd gains or loses an electron is missing, and so is any charge that needs one."}, "notes": ["Charges from +1 to −1 were calculated, in a supercell of 84 atoms whose images lie 11.0 Å apart. There, at one mean-value k-point, away from Γ, VASP relaxed eleven defect structures with PBEsol, and then, with r²SCAN, the best at each charge that the defect held. A relaxation stops, often at its first step in the second functional, once it is predicted to gain under 4 meV more in the first or 8 meV in the second, and that gain is counted. One that runs out of steps may have up to 50 meV left. The size correction (after Kumagai and Oba) uses a static permittivity of 11.3 to 13.7 by axis.", "VASP then ran DD-RSH-CAM on three of the defect's structures and on the perfect cell, with the atoms held. Those are the states that were stable in r²SCAN or might become so, and the hybrid hasn't tested any other charge. The valence-band top is the perfect cell's highest level, moved by r²SCAN's step from its k-point to the true top, and the gap of 3.5 eV is DD-RSH-CAM's by our DFT code. DD-RSH-CAM's share of exact exchange falls from 100% at short range to 18% at long range, which is the inverse of the crystal's electronic permittivity, and is half way between at 0.3 Å. Where a band edge is made of d levels whose shell isn't full, DD-RSH-CAM's gap can be far too wide: by 1 to 3 eV in the monoxides from MnO to NiO (Liu et al., 2020, J. Phys.: Condens. Matter 32, 015502). In our tests it is 0.7 eV too wide in TiO₂, whose shell is empty, and in LiCoO₂, whose cobalt has no moment, it is 6.5 eV where HSE06 gives 4.2.", "Only the nearest neighbours are listed, so longer bonds may be left out."], "caution": "The crystal's structure or ground state is in some doubt; see the notes after the results.", "values": {"host_band_gap_eV": 3.52, "stable_charges": [1, 0], "further_charges_may_be_stable": true, "transition_levels": [{"charges": "+1/0", "above_valence_band_eV": 2.14, "below_conduction_band_eV": 1.37}]}, "structure": {"cell": {"a": 5.756, "b": 9.422, "c": 3.204}, "sites": [["Ca", "4g", 0.0825, 0.3151, 0], ["Pd", "2b", 0, 0, 0.5], ["O", "4g", 0.213, 0.0488, 0], ["O", "4h", 0.1334, 0.8029, 0.5]], "relaxed_in": "r²SCAN", "starting_structure": "a calculated one from the Open Quantum Materials Database"}, "ground_state": {"method": "r²SCAN", "program": "our DFT code", "energy_above_hull_meV_per_atom": 0, "magnetic_order": "none"}, "notes_on_the_results": {"notes": ["As the Fermi level rises through the gap, the defect's charge goes from +1 to 0. (+1/0) lies 2.14 eV above the valence-band top and 1.37 eV below the conduction-band bottom. No negative state was found to be stable in the gap (but no starting structure put a second electron into the first one's distortion).", "Counting from the valence-band top, the study from r²SCAN's energies, in HSE06's gap of 2.4 eV, has (+1/0) at 1.70 eV. That puts (+1/0) 0.74 eV below HSE06's conduction-band bottom. That study's energy at a charge of 0 isn't plain r²SCAN's, whose self-interaction tends to spread a carrier. The trapped electron's energy is taken from its orbital, as calculated in the same structure without that carrier.", "At a charge of +1, it has 7 O at 2.32 to 2.66 Å, where Ca had 7 O at 2.29 to 2.62 Å. At a charge of 0, with one unpaired electron and 57% of the atoms' spin on one Pd, it has 7 O at 2.31 to 2.68 Å, where Ca had 7 O at 2.29 to 2.62 Å.", "With self-interaction taken out, the study in r²SCAN traps an electron 0.74 eV from the conduction-band bottom, at a charge of 0. Methods can differ by half an eV or more on such a carrier, even on one structure.", "The 4f electrons of Nd are held in the core, so any band edge, level or trapping that they would bring is left out. At a charge of −1, r²SCAN's own state would be stable. It is left out, since this method can't put a further electron's energy on the same footing as the trapped first one's, so the defect may well turn negative.", "The remaining notes are on the crystal's structure and ground state.", "In our tests on compounds of Rh, Ir, Pd, Pt or Au with oxygen or a halogen, so narrow a gap in r²SCAN was typically 45 to 65% narrower than HSE06's, which may itself be too wide."]}, "run_times": {"this_property": ["Our DFT code, r²SCAN DFPT permittivity and Born charges with their ground state (14 atoms, 120 k-points, further k-points of its own for the field's response): 25 s on 16 vCPUs (AMD EPYC).", "Our DFT code, RPA@r²SCAN dielectric matrix at one q-point with its ground state (14 atoms, 4 k-points, 725 empty bands, 150 eV screening cutoff): 11 s on 16 vCPUs (AMD EPYC).", "Our DFT code, DD-RSH-CAM single point (14 atoms, 135 k-points): 67 s on 16 vCPUs (AMD EPYC).", "Our DFT code, DD-RSH-CAM's screened stand-in single point with band energies (14 atoms, 135 k-points, bands at 3 k-points): 96 s on 16 vCPUs (AMD EPYC).", "Our DFT code, r²SCAN single point (14 atoms, 60 k-points): 8 s on 4 vCPUs (AMD EPYC).", "Our DFT code, HSE06 single point with band energies (14 atoms, 135 k-points, bands at 3 k-points): 88 s on 16 vCPUs (AMD EPYC).", "Our DFT code, r²SCAN single point with band energies (14 atoms, 135 k-points, bands at 4 k-points): 10 s on 4 vCPUs (AMD EPYC).", "Our DFT code, r²SCAN DFPT Γ-point phonons, permittivity and Born charges with their ground state (14 atoms, 120 k-points, further k-points of its own for the field's response): 54 s on 16 vCPUs (AMD EPYC).", "pydefect, finite-size charge corrections, 18 runs: 2 s each on 4 vCPUs, summing to 36 s.", "Its runs, timed or not, include those on the perfect crystal, and the semilocal search for the defect's structures."]}}